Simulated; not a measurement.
{"formula": "Na2UHf2Te6", "space_group": "C2/m", "property": "plasma frequency and Fermi velocity", "method": {"name": "r²SCAN+rVV10", "program": "The DFT code and BoltzTraP2 26.3.1", "known_error": "In our tests on 28 metals, its plasma frequencies missed the measured ones by 13% in the median and were mostly too high, most of all in the magnets Fe and FeSn, at 1.7 and 2.6 times the measured."}, "notes": ["BoltzTraP2 interpolated the bands from 504 irreducible k-points. The sums over the Fermi surface are at 300 K, without spin–orbit coupling. The plasma frequency is Drude's, unscreened. All electrons are taken to have one mean free path λ, which isn't calculated. Correlations that make electrons heavier are left out.", "In reality an actinide's 5f bands are much changed by spin–orbit coupling and by correlation, which are left out, so these figures are only a rough guide wherever those bands reach the Fermi level.", "These are the figures of the magnetic order that is given, and can change much with that order.", "The remaining notes are on the crystal's structure and ground state.", "A partly filled 5f shell has several states in r²SCAN, and a calculation can end in one that is up to 0.1 eV per atom above the lowest, with another gap and another ranking of the magnetic orders. In our tests, r²SCAN's volumes for metals with moments on uranium ran from 4% too small to 7% too large.", "DFT can miss strong correlation in the 5f bands of uranium, so the real states at the Fermi level may be quite different.", "r²SCAN+rVV10 can give a metal moments that are too large, or that the real one lacks, and can choose the wrong order."], "caution": "The crystal's structure or ground state is in some doubt; see the notes after the results.", "values": {"plasma_frequency_eV": 2.02, "rms_fermi_velocity_1e5_m_per_s": 3.67, "resistivity_times_mean_free_path_1e-16_ohm_m2": 46.7, "lowest_plasma_frequency_eV": 0.84, "highest_plasma_frequency_eV": 2.41, "resistivity_times_mean_free_path_along_best_axis_1e-16_ohm_m2": 33.5, "resistivity_times_mean_free_path_along_worst_axis_1e-16_ohm_m2": 189, "spin_polarisation_of_current_percent": 47}, "structure": {"cell": {"a": 7.199, "b": 12.556, "c": 7.883, "beta": 107}, "sites": [["Na", "4g", 0, 0.1566, 0], ["U", "2c", 0, 0, 0.5], ["Hf", "4h", 0, 0.3323, 0.5], ["Te", "4i", 0.2862, 0, 0.2684], ["Te", "8j", 0.2523, 0.1763, 0.7322]], "relaxed_in": "r²SCAN+rVV10", "starting_structure": "a calculated one from the Alexandria database"}, "ground_state": {"method": "r²SCAN+rVV10", "program": "dft", "energy_above_hull_meV_per_atom": 34, "magnetic_order": "ferromagnetic", "kind_of_order_is_decided_in_this_method": false}, "notes_on_the_results": {"notes": ["The plasma frequency is 2.41 eV along a, 2.38 along b and 0.84 normal to the ab plane, with a root mean square of 2.02.", "The resistivity times λ is 33.5 × 10⁻¹⁶ Ω m² along a, 34.4 along b and 189 normal to the ab plane, with a harmonic mean of 46.7.", "The mean plasma frequency is 1.73 eV for the majority spin and 1.04 eV for the minority spin, which add in squares. In these sums the two spins have 0.19 and 0.17 states per eV and atom, with root-mean-square velocities of 4.33 and 2.75 × 10⁵ m/s. With one relaxation time, the current's spin polarisation is 47%, in favour of the majority spin.", "The remaining notes are on the crystal's structure and ground state.", "The ground state's moments on uranium are the spins alone, without the orbital moments that spin–orbit coupling brings. The real moments on uranium, and their order, may be quite different, and in many such metals they vanish.", "The magnetic order is undecided, since the lowest states are too close to rank with confidence."]}, "run_times": {"this_property": ["r²SCAN+rVV10 single point with band energies, 5 runs (11 atoms, 294 k-points, spin-polarised): from 2.7 min (bands at 75 k-points) to 6.3 min (bands at 504 k-points) on 16 vCPUs (Intel Xeon), summing to 23 min.", "BoltzTraP2, band interpolation and Boltzmann transport, 3 runs (11 atoms, 8 bands): from 4 s (75 irreducible k-points) to 5 s (504 irreducible k-points) on 4 vCPUs (AMD EPYC), summing to 13 s.", "Together these used 6.0 vCPU-hours."]}}